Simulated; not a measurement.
{"formula": "K2TlNpSe4", "space_group": "P2/m", "property": "band gap", "method": {"name": "HSE06, without phonons or spin–orbit coupling", "program": "dft", "known_error": "In our tests HSE06 left no gap in two magnets that are measured to have one of about 1 eV or more."}, "notes": ["The calculation keeps the crystal's symmetry, so it could miss a gap that needs orbitals or charges to order, or atoms to pair.", "The remaining notes are on the crystal's structure and ground state.", "A partly filled 5f shell has several states in r²SCAN, and a calculation can end in one that is up to 0.1 eV per atom above the lowest, with another gap and another ranking of the magnetic orders.", "The ground state's moments on neptunium are the spins alone, without the orbital moments that spin–orbit coupling brings. The real moments on neptunium, and their order, may be quite different, or they may vanish.", "r²SCAN puts the filled 5f levels of neptunium too high and the empty ones too low, which can close a gap.", "r²SCAN+rVV10 can give a metal moments that are too large, or that the real one lacks, and can choose the wrong order."], "values": {"band_gap_eV": 0.0}, "structure": {"cell": {"a": 7.897, "b": 4.192, "c": 7.557, "beta": 108.16}, "sites": [["K", "1a", 0, 0, 0], ["K", "1f", 0, 0.5, 0.5], ["Tl", "1e", 0.5, 0.5, 0], ["Np", "1g", 0.5, 0, 0.5], ["Se", "2m", 0.295, 0, 0.758], ["Se", "2n", 0.288, 0.5, 0.2736]], "relaxed_in": "r²SCAN+rVV10", "starting_structure": "a calculated one from the Alexandria database"}, "ground_state": {"method": "r²SCAN+rVV10", "program": "dft", "energy_above_hull_meV_per_atom": 58, "band_gap_eV": 0.0, "band_gap_with_spin_orbit_eV": 0.0, "magnetic_order": "antiferromagnetic"}, "notes_on_the_results": {"notes": ["The remaining notes are on the crystal's structure and ground state.", "Spin–orbit coupling takes the ground state's density of states at the Fermi level from 0.23 to 0.30 per eV per atom."]}, "run_times": {"this_property": ["HSE06 single point with band energies, 2 runs (16 atoms, 40 k-points, bands at 8 k-points, spin-polarised): 25 to 29 min each on 32 vCPUs (Intel Xeon).", "PBEsol+U single point, 3 runs (16 atoms, 6 k-points, spin-polarised): 15 to 45 s each on 4 vCPUs (Intel Xeon), summing to 1.7 min.", "PBEsol+U search for the lowest filling of the orbitals (16 atoms, 6 k-points, spin-polarised, light settings): 34 s on 4 vCPUs (Intel Xeon).", "Together these used 29 vCPU-hours."]}}